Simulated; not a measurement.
{"formula": "Sr2ZnSn2OS6", "space_group": "P-42_1m", "property": "an insulator's quasiparticle gap, as photoemission measures it", "method": {"name": "G₀W₀, starting from the crystal as relaxed in r²SCAN", "program": "dft", "settings": {"start": "PBE"}, "as_run": ["G₀W₀ from PBE, by the DFT code, on the structure that r²SCAN relaxed in the DFT code, with the screening's full dependence on frequency and without spin–orbit coupling or phonons."], "by_quantity": ["band gap, least direct gap: G₀W₀ from PBE"], "in_general": "One step of many-body perturbation theory corrects a starting functional's band edges for screened exchange and correlation. Excitons, phonons and spin–orbit coupling, which usually lower absorption edges, are left out. Started from r²SCAN it averaged 0.1 eV above 24 simple solids' measured gaps, and started from HSE06 0.3, scattering by 0.2. From r²SCAN, shallow filled d levels left gaps too narrow, by 1.4 eV in CuCl and 0.5 in ZnO, probably partly because our basis is incomplete. The DFT code calculates the quasiparticle levels. Our own scripts extrapolate them in plane waves and k-points, interpolate the corrections onto the crystal's denser bands, and for heavy atoms may estimate spin–orbit coupling from its effect in r²SCAN.", "caveats": ["One step of GW depends on its start. From PBE it usually leaves gaps too narrow, most with shallow filled d levels, or where it more than doubles PBE's gap."]}, "notes": ["G₀W₀ from PBE, by the DFT code, on the structure that r²SCAN relaxed in the DFT code, with the screening's full dependence on frequency and without spin–orbit coupling or phonons."], "values": {"band_gap_by_G₀W₀_from_PBE_in_eV": 3.5, "least_direct_gap_by_G₀W₀_from_PBE_in_eV": 3.51, "excess_of_the_least_direct_gap_over_the_band_gap_by_G₀W₀_from_PBE_in_eV": 0.01}, "structure": {"cell": {"a": 9.702, "c": 6.367}, "sites": [["Sr", "4e", 0.1569, 0.6569, 0.4906], ["Zn", "2a", 0, 0, 0], ["Sn", "4e", 0.3669, 0.8669, 0.931], ["O", "2c", 0, 0.5, 0.2094], ["S", "4e", 0.3662, 0.8662, 0.2978], ["S", "8f", 0.0631, 0.1635, 0.2489]], "relaxed_in": "r²SCAN", "starting_structure": "a measured one from the Crystallography Open Database"}, "notes_on_the_results": {"notes": ["Band gap by G₀W₀: 3.50 eV, indirect, from M to Γ. The least direct gap is 3.51 eV, at Γ. Other k-points, in another valley or along a flat band, lie so near an edge in energy that whether the gap is direct is too close to tell. Taken at face value, the valence band is 0.01 eV lower at Γ than at M.", "In PBE, G₀W₀'s two edge states lie 2.01 eV apart. With bare exact exchange in place of PBE's exchange and correlation they would lie 9.2 eV apart, so screening takes back 5.7 eV. The quasiparticles' weights Z are 0.76 at the top and 0.79 at the bottom.", "Convergence: 12 k-points, with the screening and the empty bands cut off at 100 eV, give an unconverged 3.46 eV. Extrapolating the mesh, from 6 and 12 points, changes that by +0.02 eV. Extrapolating the basis, by runs with harder PAW files and cutoffs of up to 260 eV on a coarser mesh, and by a remainder that is fitted to higher cutoffs in small cells, changes it by +0.01 eV. The numerical error is about ±0.06 eV, mostly from the basis."], "on_the_method": {"caveats": ["The numerical error is about ±0.06 eV, mostly from the basis."], "uncertainty_of_the_calculation": {"band gap": "0.06 eV"}}}, "run_times": {"this_calculation": ["G₀W₀@PBE quasiparticle energies with their ground state, 4 runs (24 atoms): from 4.0 min (2 k-points, 1,590 bands, 105 eV screening cutoff) to 20 min (2 k-points, 3,010 bands, 165 eV screening cutoff) on 16 vCPUs, summing to 46 min.", "G₀W₀@PBE quasiparticle energies with their ground state (24 atoms, 2 k-points, 1,463 bands, 100 eV screening cutoff): 6.7 min on 4 vCPUs (AMD EPYC).", "G₀W₀@PBE quasiparticle energies with their ground state (24 atoms, 2 k-points, 5,831 bands, 260 eV screening cutoff): 22 min on 60 vCPUs (AMD EPYC).", "r²SCAN single point with band energies (24 atoms, 16 k-points, bands at 3 k-points): 15 s on 4 vCPUs (AMD EPYC).", "r²SCAN+SOC single point with band energies (24 atoms, 16 k-points, with a search for the band edges over many further k-points): 33 s on 16 vCPUs (AMD EPYC).", "Together these used 35 vCPU-hours."]}}